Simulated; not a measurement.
{"formula": "RbZr2(PO4)3", "space_group": "R-3c", "property": "point defect", "of": {"defect": "interstitial Rb"}, "method": {"name": "r²SCAN supercell at one k-point, searched from several starting structures in PBEsol, relaxed in VASP, given its energies by single points in our DFT code, corrected for its size, and set against HSE06's band edges", "program": "VASP 6.6.1 for the supercells' structures, with our DFT code for their energies, our DFT code for the band edges and the permittivity, and pydefect 0.10.1 for the correction", "known_error": "This sort of defect wasn't checked systematically, but donors' levels deeper than 0.1 eV were 0.4 eV from measured ones on average, and anion vacancies' 0.6 eV; formation energies were 0.5 eV off for Schottky and Frenkel pairs, nearly all in halides, and a like calculation of neutral oxygen vacancies was 0.8 eV off. All those tests but the oxygen vacancies' had VASP's energies for the supercells, and not our DFT code's. The cells weren't relaxed again in our DFT code, which would usually change the energies only slightly. A capture's relaxation and emission peak are more sensitive to that."}, "notes": ["Charges from +1 to −1 were calculated, in a supercell of 108 atoms whose images lie 9.6 Å apart. There, at one mean-value k-point, away from Γ, VASP relaxed seven defect structures with PBEsol, and then, with r²SCAN, the best at each charge that the defect held. A relaxation stops, often at its first step in the second functional, once it is predicted to gain under 4 meV more in the first or 8 meV in the second, and that gain is counted. One that runs out of steps may have up to 50 meV left. The size correction (after Kumagai and Oba) uses a static permittivity of 9.5 to 9.7 by axis.", "Only its likeliest places were calculated, so a lower one may have been missed. Only the nearest neighbours are listed, so longer bonds may be left out. HSE06 often makes so wide a gap too narrow, by a few tenths of an eV or, in the widest, by over 2 eV, so levels may lie further from one edge or both than is given, and one just inside the true gap may be missed. The edges' error also passes into the formation energies of charged states, and of those with a shallow or localised carrier.", "The remaining notes are on the crystal's structure and ground state.", "The gap in r²SCAN is typically 20 to 30% too narrow, by our tests."], "caution": "Some of these results are doubtful; see the notes after them.", "structure": {"cell": {"a": 8.707, "c": 24.529}, "sites": [["Rb", "6b", 0, 0, 0], ["Zr", "12c", 0, 0, 0.1511], ["P", "18e", 0.2848, 0, 0.25], ["O", "36f", 0.0262, 0.2017, 0.9004], ["O", "36f", 0.0548, 0.2143, 0.2009]], "relaxed_in": "r²SCAN", "starting_structure": "a calculated one from the Materials Cloud three-dimensional crystals database, as copied in the data set Massive Atomic Diversity"}, "values": {"host_band_gap_eV": 6.33, "stable_charges": [1, 0], "further_charges_may_be_stable": true, "transition_levels": [{"charges": "+1/0", "above_valence_band_eV": 5.04, "below_conduction_band_eV": 1.28, "kind": "electron localised at the defect"}], "formation_energy_with_fermi_level_at_valence_band_top_eV": {"+1": -2.68, "0": 2.36}, "formation_energy_with_fermi_level_in_mid_gap_eV": 0.48, "growth_for_these_energies": {"favours_the_defect": "most", "chemical_potentials_from_elements_at_0_K_eV": {"Rb": -1.7}, "in_equilibrium_with": ["solid Rb₂Zr(PO₄)₂ from OQMD", "solid ZrO₂ from the Materials Project", "solid RbP₇ (structure by analogy)"]}, "opposite_growth": {"chemical_potentials_from_elements_at_0_K_eV": {"Rb": -4.26}, "in_equilibrium_with": ["O₂ gas at 1000 K and 1 bar", "solid ZrP₂O₇ (structure by analogy)", "solid Zr₂O(PO₄)₂ from the Materials Project"], "adds_to_formation_energy_eV": 2.56}, "unpaired_electrons": {"+1": 0, "0": 1}, "capture_of_a_carrier": {"charge_before": 0, "captures": "hole", "zero_phonon_line_eV": 5.04, "relaxation_energy_eV": 1.15, "mean_phonon_energy_meV": 98, "huang_rhys_factor": null, "classical_barrier_to_nonradiative_capture_eV": 3.3, "emission_peak_if_radiative_eV": 3.89, "emission_width_at_300_K_eV": 0.81}}, "ground_state": {"method": "r²SCAN", "program": "our DFT code", "energy_above_hull_meV_per_atom": 0, "magnetic_order": "none"}, "notes_on_the_results": {"notes": ["Aligned by the mean electrostatic potential, HSE06's valence-band top lies 0.81 eV below r²SCAN's, and its conduction-band bottom 0.38 eV above r²SCAN's, whose gap is 5.13 eV with the supercell's settings. Unless it is said below, a deep level stays put while those edges move, so its depth changes by that edge's shift.", "The formation energies and levels are from single points in our DFT code with r²SCAN, at the same k-point, on the structures that VASP relaxed: the perfect cell's and the defect's at charges of +1, 0 and −1, and also as the trapped electron distorts it. The elements' energies are our DFT code's too, as the chemical potentials are. The structures, the spins, the orbitals that decide which states count and the relaxation that follows a capture are VASP's. So are r²SCAN's own gap and band edges above, and the energy by which the perfect crystal traps a carrier, which therefore compares only roughly with the energies here.", "At the level (+1/0) the electron is localised on a single Zr (one with 6 O neighbours). Its energy is taken from the orbital that it fills, in the distorted cell with that orbital empty, since r²SCAN would spread it out, and moves with the conduction-band bottom from r²SCAN to HSE06. It isn't known whether the defect can turn negative, since no starting structure put a second electron into the first one's distortion.", "At a charge of +1, it has 7 O at 2.69 to 3.04 Å, 2 P at 3.03 to 3.24 Å and 1 Rb at 3.14 Å, and one Rb atom has moved 1.5 Å away from it. At a charge of 0 the defect has the localised electron. 85% of its orbital is on one Zr. The Zr's 6 bonds to O, of 2.06 to 2.14 Å, lengthen by between 0.06 and 0.11 Å.", "From its element at 0 K, whatever else that would form, it costs 1.70 eV less.", "At a charge of 0 the defect can capture a hole from the valence-band top, which frees 5.04 eV. The atoms then move, by 3.8 amu^½ Å in mass-weighted distance, and give 1.15 eV to phonons, so the emission peaks at 3.89 eV. Of that relaxation, 0.36 eV is the correction for the cell's size, mostly for the ions' polarisation beyond it. The motion and its forces are only those within the cell. By the forces that set off that motion, the phonons' mean energy is 98 meV, and so the Huang–Rhys factor is 12. That makes the band 0.79 eV wide at half its height in the cold, and 0.81 eV at 300 K. The two states' parabolas cross 3.3 eV up, which is the classical barrier to capture without light. Any error in HSE06's gap passes into these energies. Stiff modes rule the phonons' mean energy, and far softer ones the atoms' motion, so that Huang–Rhys factor can't be trusted. The hole is taken from its band's edge, though by this method it first traps itself in this crystal, by 0.80 eV, which would lower the zero-phonon line by as much. In our tests in GaN, this method's emission peaks were 0.15 to 0.9 eV too low.", "By this method an electron also traps itself in the perfect crystal, by 0.84 eV, so no more than the rest of its depth binds it to the defect.", "O₂ is taken as no richer than at 1000 K and 1 bar, and all else is at 0 K. With the Fermi level less than 2.68 eV above the valence-band top its energy is below zero, so it would form until it had pushed the Fermi level back."]}, "run_times": {"this_property": ["Our DFT code, r²SCAN single point (36 atoms, 25 k-points): 17 s on 4 vCPUs (Intel Xeon).", "Our DFT code, HSE06 single point with band energies (36 atoms, 16 k-points, bands at 2 k-points): 89 s on 16 vCPUs (AMD EPYC).", "Our DFT code, r²SCAN single point with band energies (36 atoms, 50 k-points, bands at 4 k-points): 13 s on 16 vCPUs (Intel Xeon).", "Our DFT code, r²SCAN DFPT Γ-point phonons, permittivity and Born charges with their ground state (36 atoms, 25 k-points, further k-points of its own for the field's response): 81 s on 16 vCPUs (AMD EPYC).", "pydefect, finite-size charge corrections, 16 runs: 2 to 6 s each on 4 vCPUs, summing to 55 s.", "Our DFT code, r²SCAN single point, 5 runs (1 k-point): from 47 s to 2.0 min (both of those: 109 atoms, charged cell) on 4 vCPUs (Intel Xeon), summing to 7.6 min.", "Our DFT code, r²SCAN single point with band energies (36 atoms, 50 k-points, bands at 13 k-points): 34 s on 4 vCPUs (Intel Xeon).", "Its runs, timed or not, include those on the perfect crystal, and any on an element, but not those behind its hull of competing phases."]}}